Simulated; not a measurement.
{"formula": "CsPuAu2Sb2", "space_group": "P-3m1", "property": "plasma frequency and Fermi velocity", "method": {"name": "r²SCAN+rVV10", "program": "The DFT code and BoltzTraP2 26.3.1", "known_error": "In our tests on 28 metals, its plasma frequencies missed the measured ones by 13% in the median and were mostly too high, most of all in the magnets Fe and FeSn, at 1.7 and 2.6 times the measured."}, "notes": ["BoltzTraP2 interpolated the bands from 3219 irreducible k-points. The sums over the Fermi surface are at 300 K, without spin–orbit coupling, averaged over magnetic domains. The plasma frequency is Drude's, unscreened. All electrons are taken to have one mean free path λ, which isn't calculated. Correlations that make electrons heavier are left out.", "In reality an actinide's 5f bands are much changed by spin–orbit coupling and by correlation, which are left out, so these figures are only a rough guide wherever those bands reach the Fermi level.", "These are the figures of the magnetic order that is given, and can change much with that order.", "The remaining notes are on the crystal's structure and ground state.", "A partly filled 5f shell has several states in r²SCAN, and a calculation can end in one that is up to 0.1 eV per atom above the lowest, with another gap and another ranking of the magnetic orders. In our tests, r²SCAN's volumes for metals with moments on plutonium ran from 6% too small to 10% too large.", "The ground state's moments on plutonium are the spins alone, without the orbital moments that spin–orbit coupling brings. The real moments on plutonium, and their order, may be quite different, and in many such metals they vanish.", "DFT can miss strong correlation in the 5f bands of plutonium, so the real states at the Fermi level may be quite different.", "r²SCAN+rVV10 can give a metal moments that are too large, or that the real one lacks, and can choose the wrong order."], "caution": "Some of these results are doubtful; see the notes after them.", "values": {"plasma_frequency_eV": 0.34, "rms_fermi_velocity_1e5_m_per_s": 1.8, "resistivity_times_mean_free_path_1e-16_ohm_m2": 861, "lowest_plasma_frequency_eV": 0.16, "highest_plasma_frequency_eV": 0.4, "resistivity_times_mean_free_path_along_best_axis_1e-16_ohm_m2": 634, "resistivity_times_mean_free_path_along_worst_axis_1e-16_ohm_m2": null}, "structure": {"cell": {"a": 4.651, "c": 9.79}, "sites": [["Cs", "1a", 0, 0, 0], ["Pu", "1b", 0, 0, 0.5], ["Au", "2d", "1/3", "2/3", 0.3237], ["Sb", "2d", "1/3", "2/3", 0.714]], "relaxed_in": "r²SCAN+rVV10", "starting_structure": "a calculated one from the Alexandria database"}, "ground_state": {"method": "r²SCAN+rVV10", "program": "dft", "energy_above_hull_meV_per_atom": 0, "magnetic_order": "antiferromagnetic"}, "notes_on_the_results": {"notes": ["The plasma frequency is 0.40 eV in the ab plane and 0.16 along c, with a root mean square of 0.34. On their own k-mesh, these sums have 0.042 states per eV and atom at the Fermi level.", "The resistivity times λ is 634 × 10⁻¹⁶ Ω m² in the ab plane and 3000 along c, with a harmonic mean of 861. A product of over 999 isn't given as a value, since it is only rough, and the k-mesh's noise can make it far too low.", "A plasma frequency under 0.2 eV may be mostly the k-mesh's noise.", "In this method it has few carriers, whose number rests on a slight overlap of the bands, so these figures are only rough.", "The remaining notes are on the crystal's structure and ground state.", "The ground state's bands, in r²SCAN+rVV10, touch or overlap only slightly, and that functional can close a real gap.", "Spin–orbit coupling takes the ground state's density of states at the Fermi level from 0.07 to 0.51 per eV per atom. So large a change may come from a sharp peak, and is then unreliable."]}, "run_times": {"this_property": ["r²SCAN+rVV10 single point with band energies, 26 runs (12 atoms, 240 k-points, spin-polarised): from 2.2 min (bands at 320 k-points) to 22 min (bands at 570 k-points) on 16 vCPUs, summing to 3.0 h.", "BoltzTraP2, band interpolation and Boltzmann transport, 4 runs (12 atoms, 18 bands): from 3 s (168 irreducible k-points) to 12 s (1,140 irreducible k-points) on 4 vCPUs (AMD EPYC), summing to 25 s.", "BoltzTraP2, band interpolation and Boltzmann transport (12 atoms, 18 bands, 3,219 irreducible k-points): 30 s on 32 vCPUs (AMD EPYC).", "Together these used 49 vCPU-hours."]}}